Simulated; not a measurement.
{"formula": "Ba2NiZn", "space_group": "Amm2", "property": "relaxed structure and formation energy", "method": {"name": "r²SCAN+rVV10", "program": "dft"}, "notes": ["A learned potential took the relaxation's first steps, and DFT finished it. No distortion of lower symmetry was looked for, except any that an order of spins or orbitals brings, so the crystal may be unstable against one.", "The hull is built from a list of measured and predicted phases of these elements, in the same method. Most of those were relaxed by a learned potential and then loosely by DFT, which in a few left the potential's cell as it was.", "In our tests the cohesive energies of 22 transition metals missed by 0.4 eV per atom on average, and a compound carries its elements' errors in proportion.", "The states at the Fermi level are averaged over about 0.1 eV.", "A label such as Ba1 counts that element's sites, in the structure's order.", "The formation energy is relative to bcc Ba, ferromagnetic fcc Ni and hcp Zn."], "values": {"formation_energy_eV_per_atom": -0.028, "energy_above_hull_meV_per_atom": 101, "cohesive_energy_eV_per_atom": 2.79, "band_gap_eV": 0.0, "states_at_fermi_level_per_eV_per_atom": 0.68, "unenhanced_sommerfeld_coefficient_mJ_per_K2_per_mol_of_atoms": 1.6, "density_g_per_cm3": 5.08, "volume_Å3_per_atom": 32.59, "magnetic_order": "none", "dimensions_of_bonding": 3, "is_polar": true, "nearest_neighbours_Å": {"Ni–Zn": 2.44, "Ba–Ni": 3.12, "Ba–Zn": 3.28}, "neighbours": {"Ba1": "2 Ni at 3.12 Å and 4 Zn at 3.36 Å", "Ba2": "3 Zn (2 at 3.28 and 1 at 4.13 Å), 4 Ni at 3.44 Å and 2 Ba at 4.15 Å", "Ni": "2 Zn at 2.44 Å (130° apart) and 6 Ba (2 at 3.12 and 4 at 3.44 Å)", "Zn": "2 Ni at 2.44 Å (130° apart) and 7 Ba (2 at 3.28, 4 at 3.36 and 1 at 4.13 Å)"}, "lowest_mixture_of_other_formulas": [{"formula": "NiZn", "space_group": "P4/mmm", "share_of_atoms": 0.5, "formation_energy_eV_per_atom": -0.259, "structure_is_from": "the Materials Project"}, {"formula": "Ba", "share_of_atoms": 0.5}], "energy_above_that_mixture_meV_per_atom": 101}, "structure": {"cell": {"a": 4.423, "b": 4.529, "c": 13.016}, "sites": [["Ba", "2a", 0, 0, 0], ["Ba", "2b", 0.5, 0, 0.2694], ["Ni", "2a", 0, 0, 0.6654], ["Zn", "2b", 0.5, 0, 0.5867]], "relaxed_in": "r²SCAN+rVV10", "before_relaxation": {"source": "a calculated one from the Alexandria database", "space_group": "Amm2", "cell": {"a": 4.473, "b": 4.593, "c": 13.423}, "sites": [["Ba", "2a", 0, 0, 0], ["Ba", "2b", 0.5, 0, 0.2667], ["Ni", "2a", 0, 0, 0.6655], ["Zn", "2b", 0.5, 0, 0.5858]]}}, "notes_on_the_results": {"notes": ["Another structure of this formula, one from OQMD in space group R3m, lies 58 meV per atom below the crystal. That structure has a formation energy of −0.086 eV per atom and 34.7 Å³ per atom, and is listed with 4 atoms in its primitive cell. On its own mesh of k-points, that structure's gap is zero in r²SCAN+rVV10.", "No lower state came from starting with parallel or opposed spins."], "on_the_method": {"known_error": "On compounds with a large volume per atom in our tests, it missed measured formation enthalpies by 0.06 eV per atom and volumes by 1.7% on average. Its competing phases and elements may have used any of our builds. Put on one zero, their energies agreed within 0.13 meV per atom in nine of ten, but about one magnetic run in fifty ended in another state."}}, "run_times": {"relaxation_and_ground_state": ["The learned potential PET-OMat, first guess at the structure, which DFT may not use (4 atoms): 12 s on 4 vCPUs (AMD EPYC).", "r²SCAN+rVV10 single point, 9 runs: from 11 s (4 atoms, 240 k-points, light settings) to 41 s (4 atoms, 240 k-points, spin-polarised, light settings) on 4 vCPUs, summing to 3.9 min.", "r²SCAN+rVV10 single point, 2 runs (8 atoms, spin-polarised, light settings): 24 s (144 k-points) and 41 s (120 k-points) on 16 vCPUs.", "r²SCAN+rVV10 relaxation (4 atoms, 256 k-points, 5 steps): 48 s on 4 vCPUs (Intel Xeon).", "r²SCAN+rVV10 relaxation (4 atoms, 1,728 k-points, 7 steps): 22 s on 16 vCPUs (AMD EPYC).", "r²SCAN+rVV10 single point with band energies (4 atoms, 324 k-points, bands at 286 k-points): 13 s on 16 vCPUs (Intel Xeon).", "Together these used 46 vCPU-minutes."]}}